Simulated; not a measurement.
{"formula": "UTeS", "space_group": "Pnma", "property": "Raman spectrum", "method": {"name": "harmonic modes at Γ, from force constants by displacements in r²SCAN", "program": "The DFT code, with our own scripts for the modes and their symmetries", "known_error": "In our tests on 8 metals, half of 23 measured Raman lines were met within 2.1%, but three were 13 to 15% off."}, "notes": ["Only a few kinds of bond are examined in naming a mode's motion, so it may also stretch others.", "The lines' areas aren't calculated.", "Scattering by magnons is left out.", "The k-points can move a metal's low modes far: in our tests a denser mesh raised one by half in one metal, and made a large imaginary one real in another.", "The vibrations are calculated without spin–orbit coupling, which can shift them with such heavy atoms.", "The remaining notes are on the crystal's structure and ground state.", "A partly filled 5f shell has several states in r²SCAN, and a calculation can end in one that is up to 0.1 eV per atom above the lowest, with another gap and another ranking of the magnetic orders. In our tests, r²SCAN's volumes for metals with moments on uranium ran from 4% too small to 7% too large.", "DFT can miss strong correlation in the 5f bands of uranium, so the real states at the Fermi level may be quite different.", "r²SCAN can give a metal moments that are too large, or that the real one lacks, and can choose the wrong order."], "caution": "Some of these results are doubtful; see the notes after them.", "values": {"lines_allowed_by_symmetry": 18, "strongest_line_cm-1": null, "strongest_line_percent_of_area": null, "strongest_line_efficiency_1e-9_per_cm_per_sr": null, "total_efficiency_1e-9_per_cm_per_sr": null, "lines": [{"frequency_cm-1": 57, "symmetry": "B1g", "kinetic_energy_and_motion": "U 83%, Te 17%"}, {"frequency_cm-1": 68, "symmetry": "Ag", "kinetic_energy_and_motion": "U 89%"}, {"frequency_cm-1": 68, "symmetry": "B3g", "kinetic_energy_and_motion": "U 97%"}, {"frequency_cm-1": 78, "symmetry": "Ag", "kinetic_energy_and_motion": "U 79%, Te 17%"}, {"frequency_cm-1": 90, "symmetry": "B2g", "kinetic_energy_and_motion": "U 59%, Te 39%"}, {"frequency_cm-1": 99, "symmetry": "Ag", "kinetic_energy_and_motion": "Te 81%, U 18%"}, {"frequency_cm-1": 106, "symmetry": "B3g", "kinetic_energy_and_motion": "Te 99%"}, {"frequency_cm-1": 110, "symmetry": "B1g", "kinetic_energy_and_motion": "Te 82%, U 15%"}, {"frequency_cm-1": 111, "symmetry": "B2g", "kinetic_energy_and_motion": "U 65%, Te 35%"}, {"frequency_cm-1": 115, "symmetry": "B2g", "kinetic_energy_and_motion": "U 57%, Te 42%"}, {"frequency_cm-1": 124, "symmetry": "Ag", "kinetic_energy_and_motion": "Te 89%"}, {"frequency_cm-1": 127, "symmetry": "B2g", "kinetic_energy_and_motion": "Te 79%, U 20%"}, {"frequency_cm-1": 221, "symmetry": "Ag", "kinetic_energy_and_motion": "S 94%; stretches U–S"}, {"frequency_cm-1": 229, "symmetry": "B2g", "kinetic_energy_and_motion": "S 97%; stretches U–S"}, {"frequency_cm-1": 252, "symmetry": "B1g", "kinetic_energy_and_motion": "S 97%; stretches U–S"}, {"frequency_cm-1": 253, "symmetry": "B2g", "kinetic_energy_and_motion": "S 99%; stretches U–S"}, {"frequency_cm-1": 253, "symmetry": "Ag", "kinetic_energy_and_motion": "S 97%; stretches U–S"}, {"frequency_cm-1": 254, "symmetry": "B3g", "kinetic_energy_and_motion": "S 98%; stretches U–S"}], "optical_modes_by_where_symmetry_allows_them": {"Raman": "6Ag + 3B1g + 6B2g + 3B3g", "infrared": "5B1u + 2B2u + 5B3u", "neither Raman nor infrared": "3Au"}}, "structure": {"cell": {"a": 7.762, "b": 4.313, "c": 8.959}, "sites": [["U", "4c", 0.209, 0.25, 0.1217], ["Te", "4c", 0.4727, 0.25, 0.8377], ["S", "4c", 0.3533, 0.25, 0.4323]], "relaxed_in": "r²SCAN", "starting_structure": "a calculated one from the Materials Project"}, "ground_state": {"method": "r²SCAN", "program": "dft", "energy_above_hull_meV_per_atom": 0, "magnetic_order": "antiferromagnetic"}, "notes_on_the_results": {"notes": ["In r²SCAN the crystal has no gap, so any laser would be in resonance.", "Its harmonic spectrum, by frozen waves, isn't settled, since shifts of the atoms by about 0.003 Å changed the energy or the moments by more than harmonic forces allow. So its stability isn't known, and the same may have spoilt the numbers here.", "The remaining notes are on the crystal's structure and ground state.", "The ground state's moments on uranium are the spins alone, without the orbital moments that spin–orbit coupling brings. The real moments on uranium, and their order, may be quite different, and in many such metals they vanish.", "The ground state's bands, in r²SCAN, touch or overlap only slightly, and that functional can close a real gap.", "Spin–orbit coupling takes the ground state's density of states at the Fermi level from 0.14 to 0.29 per eV per atom."]}, "run_times": {"this_property": ["r²SCAN finite-difference Γ-point phonons with their ground state (12 atoms, 320 k-points, spin-polarised): 87 min on 16 vCPUs (Intel Xeon)."]}}